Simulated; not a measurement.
{"formula": "Ti2VAl", "space_group": "Fm-3m", "property": "plasma frequency and Fermi velocity", "method": {"name": "r²SCAN", "program": "The DFT code and BoltzTraP2 26.3.1", "known_error": "In our tests on 28 metals, its plasma frequencies missed the measured ones by 13% in the median and were mostly too high, most of all in the magnets Fe and FeSn, at 1.7 and 2.6 times the measured."}, "notes": ["BoltzTraP2 interpolated the bands from 120 irreducible k-points. The sums over the Fermi surface are at 300 K, without spin–orbit coupling. The plasma frequency is Drude's, unscreened. All electrons are taken to have one mean free path λ, which isn't calculated. Correlations that make electrons heavier are left out.", "These are the figures of the magnetic order that is given, and can change much with that order.", "The remaining notes are on the crystal's structure and ground state.", "r²SCAN can give a metal moments that are too large, or that the real one lacks, and can choose the wrong order."], "caution": "The crystal's structure or ground state is in some doubt; see the notes after the results.", "values": {"plasma_frequency_eV": 2.85, "rms_fermi_velocity_1e5_m_per_s": 3.09, "resistivity_times_mean_free_path_1e-16_ohm_m2": 19.3, "spin_polarisation_of_current_percent": -35}, "structure": {"cell": {"a": 6.348}, "sites": [["Ti", "8c", 0.25, 0.25, 0.25], ["V", "4a", 0, 0, 0], ["Al", "4b", 0.5, 0.5, 0.5]], "relaxed_in": "r²SCAN", "starting_structure": "a calculated one from the Alexandria database"}, "ground_state": {"method": "r²SCAN", "program": "dft", "energy_above_hull_meV_per_atom": 25, "magnetic_order": "ferromagnetic"}, "notes_on_the_results": {"notes": ["The mean plasma frequency is 1.62 eV for the majority spin and 2.35 eV for the minority spin, which add in squares. In these sums the two spins have 0.19 and 0.33 states per eV and atom, with root-mean-square velocities of 2.93 and 3.18 × 10⁵ m/s. With one relaxation time, the current's spin polarisation is 35%, in favour of the minority spin.", "The remaining notes are on the crystal's structure and ground state.", "Another structure of this formula, one built by analogy with a form of Ti₂NbAl, in space group Cmcm, lies 22 meV per atom below the crystal."]}, "run_times": {"this_property": ["r²SCAN single point with band energies, 2 runs (4 atoms, 15×15×15 k-mesh, spin-polarised): 14 s (bands at 56 k-points) and 18 s (bands at 120 k-points) on 4 vCPUs (AMD EPYC).", "r²SCAN single point with band energies (4 atoms, 15×15×15 k-mesh, bands at 320 k-points, spin-polarised): 9 s on 16 vCPUs (AMD EPYC).", "BoltzTraP2, band interpolation and Boltzmann transport, 2 runs (4 atoms): 5 s (6 bands, 56 irreducible k-points) and 7 s (7 bands, 120 irreducible k-points) on 4 vCPUs (Intel Xeon).", "Together these used 5.3 vCPU-minutes."]}}